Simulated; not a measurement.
{"material": "amorphous AlLaO₃ on GaN", "family": "amorphous insulators on GaN and silicon carbide", "design": {"channel": "GaN", "host": "Al", "guest": "La", "share": 0.5, "nitrogen": 0}, "what": "one cell of amorphous AlLaO₃", "formula": "Al21La21O63", "method": "Quenched from the melt with the learned potential PET-MAD, which also gave the vibrations, and relaxed with its cell in r²SCAN (our DFT code). The gap with vibrations is from one snapshot, so its difference from the gap at rest is noisy. A gap is at Γ. It passes over one filled level for every 20 anions, and up to as many empty ones that are spread over fewer than ten atoms. The optical permittivity is from r²SCAN in VASP.", "check_against_measurements": {"summary": "Barriers for holes were compared with 18 photoemission values from three groups, mostly of simple oxides on GaN. A change of insulator within one group's values was 0.63 eV off, against 1.03 eV for predicting no change, but among the metal oxides alone it was hardly better than predicting no change. Barriers for electrons failed the same check (1.6 eV off, no better than no change), and oxynitrides, the interface's own dipole and the other properties are unchecked.", "properties": {"barrier for holes": {"bar": "missed, with an error in a change of 0.63 eV, where 0.5 was allowed and predicting no change gives 1.03", "least_change_taken_as_resolved": "0.65 eV"}}, "failed": {"barrier for electrons": "an error in a change of 1.63 eV, against a bar of 0.50 and 1.60 for predicting no change"}}, "known_limit": "Against 12 measured cases on GaN and SiC, ten of this method's conduction edges were within about 0.8 eV, as often high as low. MgO's was about 3 eV too low, and that of an oxide of Al and Ti 1.5 eV too high. So a change in the barrier for electrons between insulators was no better than predicting none.", "caveats": ["By our own rule, a cell is partly crystallised if its cations' strongest Bragg peak is over half a perfect crystal's. Glassy ones have 0.15 to 0.4 of it, and some lie between.", "The hybrid's gaps of these glasses can miss those of real films by about 2 eV either way. Silica's is 9.9 eV against a measured 8.9 (Afanas'ev and Stesmans, 2000), and MgO's barriers on GaN are 2.3 eV for holes and 0.1 for electrons, against a measured 1.2 and 2.8 (Supardan and colleagues, 2019)."], "quench_ps": 13.8, "partly_crystallised": false, "density_g_cm3": 4.924, "optical_permittivity_zz": 3.543, "gap_ev": {"r2scan": 4.278, "hse06": 5.325, "dielectric_dependent_pbe0": 6.351, "dielectric_dependent_pbe0_with_vibrations": 6.226}, "cations": {"Al": {"anions_around": 4.238, "median_bond_angstrom": 1.776}, "La": {"anions_around": 6.81, "median_bond_angstrom": 2.515}}, "largest_force_left_ev_angstrom": 0.02, "structure_from_learned_potential": {"lattice_angstrom": [[11.505, 0.0, 0.0], [0.0, 11.505, 0.0], [0.0, 0.0, 11.505]], "sites_fractional": [["O", 0.6328, 0.6918, 0.4976], ["O", 0.2413, 0.7911, 0.7175], ["O", 0.5771, 0.6267, 0.2576], ["O", 0.1214, 0.015, 0.3341], ["O", 0.3946, 0.9307, 0.5239], ["O", 0.8794, 0.4114, 0.9894], ["La", 0.806, 0.1142, 0.4344], ["La", 0.3601, 0.2691, 0.5023], ["La", 0.4283, 0.7554, 0.175], ["O", 0.633, 0.3249, 0.2561], ["Al", 0.0263, 0.7611, 0.061], ["O", 0.0738, 0.3915, 0.2272], ["O", 0.991, 0.9156, 0.7511], ["La", 0.9826, 0.0527, 0.9093], ["La", 0.3193, 0.0043, 0.6963], ["O", 0.1242, 0.5249, 0.9658], ["Al", 0.1119, 0.8279, 0.7963], ["La", 0.0776, 0.3272, 0.9615], ["O", 0.549, 0.9113, 0.1421], ["O", 0.8818, 0.2575, 0.3077], ["Al", 0.8253, 0.8085, 0.8997], ["Al", 0.2724, 0.501, 0.9941], ["Al", 0.5949, 0.4405, 0.8518], ["O", 0.502, 0.3996, 0.7319], ["O", 0.681, 0.3009, 0.5128], ["O", 0.8894, 0.8339, 0.5647], ["Al", 0.1143, 0.106, 0.4543], ["O", 0.9863, 0.1827, 0.0665], ["O", 0.4014, 0.5904, 0.6146], ["O", 0.2728, 0.5242, 0.4142], ["Al", 0.0083, 0.3262, 0.3525], ["O", 0.3285, 0.9105, 0.2827], ["O", 0.8704, 0.9827, 0.3042], ["O", 0.8867, 0.6463, 0.9124], ["La", 0.4059, 0.7269, 0.8374], ["O", 0.1684, 0.2126, 0.8225], ["Al", 0.6517, 0.3883, 0.3925], ["O", 0.9663, 0.6328, 0.1281], ["O", 0.9855, 0.1198, 0.5332], ["Al", 0.8949, 0.7102, 0.6565], ["O", 0.3718, 0.2155, 0.3033], ["O", 0.5886, 0.1702, 0.8693], ["O", 0.0102, 0.6216, 0.4221], ["La", 0.0712, 0.2776, 0.657], ["Al", 0.278, 0.9682, 0.9784], ["Al", 0.4127, 0.5769, 0.4529], ["Al", 0.322, 0.8462, 0.4228], ["O", 0.1139, 0.8095, 0.1809], ["O", 0.2168, 0.03, 0.105], ["O", 0.7432, 0.0182, 0.6237], ["La", 0.9756, 0.8329, 0.3851], ["O", 0.6083, 0.5929, 0.8286], ["Al", 0.8431, 0.9242, 0.6974], ["La", 0.6467, 0.5379, 0.6181], ["O", 0.3843, 0.0612, 0.9214], ["O", 0.6929, 0.7898, 0.9749], ["O", 0.3509, 0.8369, 0.9949], ["O", 0.0955, 0.739, 0.9239], ["O", 0.2792, 0.3472, 0.0294], ["O", 0.5187, 0.4628, 0.4414], ["O", 0.5014, 0.8893, 0.7545], ["O", 0.6231, 0.0108, 0.3929], ["La", 0.1785, 0.6411, 0.5697], ["Al", 0.0316, 0.6004, 0.8594], ["O", 0.7978, 0.9671, 0.8522], ["O", 0.3323, 0.5226, 0.8513], ["O", 0.1344, 0.2456, 0.3906], ["O", 0.4487, 0.1671, 0.6567], ["La", 0.5887, 0.8835, 0.5528], ["O", 0.4046, 0.7198, 0.4003], ["Al", 0.3678, 0.4736, 0.7102], ["La", 0.5863, 0.984, 0.9322], ["O", 0.3096, 0.5635, 0.1294], ["La", 0.2083, 0.2217, 0.1997], ["O", 0.8466, 0.5783, 0.602], ["O", 0.9146, 0.2392, 0.8078], ["O", 0.995, 0.4572, 0.7902], ["La", 0.5206, 0.0806, 0.2472], ["La", 0.5176, 0.4675, 0.1508], ["O", 0.7924, 0.7495, 0.3137], ["O", 0.2217, 0.126, 0.562], ["Al", 0.19, 0.937, 0.2237], ["O", 0.9754, 0.3967, 0.4837], ["La", 0.7995, 0.2531, 0.1281], ["O", 0.7136, 0.5544, 0.063], ["O", 0.7931, 0.7775, 0.7483], ["O", 0.7254, 0.3954, 0.7834], ["O", 0.4961, 0.6448, 0.0177], ["O", 0.5349, 0.3813, 0.9743], ["Al", 0.8633, 0.5592, 0.0393], ["Al", 0.8668, 0.3832, 0.8345], ["La", 0.3939, 0.2502, 0.8714], ["Al", 0.6384, 0.6493, 0.9712], ["O", 0.6907, 0.0911, 0.1188], ["Al", 0.8993, 0.5262, 0.4687], ["La", 0.1416, 0.5751, 0.2523], ["O", 0.2624, 0.3869, 0.646], ["O", 0.1722, 0.9565, 0.87], ["O", 0.7564, 0.5103, 0.3975], ["La", 0.7546, 0.8913, 0.1751], ["Al", 0.6877, 0.6517, 0.3579], ["O", 0.034, 0.6828, 0.7204], ["La", 0.6543, 0.1989, 0.6929], ["O", 0.9173, 0.8626, 0.021], ["O", 0.1802, 0.7982, 0.4542]]}, "structure_after_r2scan": {"lattice_angstrom": [[11.285, -0.105, -0.1], [-0.105, 11.758, -0.065], [-0.1, -0.065, 11.418]], "sites_fractional": [["O", 0.6152, 0.6736, 0.4903], ["O", 0.2488, 0.7979, 0.7172], ["O", 0.5427, 0.6118, 0.2846], ["O", 0.1313, 0.0276, 0.3319], ["O", 0.4004, 0.9652, 0.5135], ["O", 0.8716, 0.4147, 0.9845], ["La", 0.8069, 0.1047, 0.428], ["La", 0.3881, 0.2734, 0.5152], ["La", 0.4112, 0.7543, 0.17], ["O", 0.6238, 0.3373, 0.2506], ["Al", 0.03, 0.7606, 0.0587], ["O", 0.0657, 0.3849, 0.2225], ["O", 0.9873, 0.9025, 0.7514], ["La", 0.9787, 0.0464, 0.9072], ["La", 0.3221, 0.0086, 0.6956], ["O", 0.1124, 0.5223, 0.9726], ["Al", 0.1144, 0.8227, 0.795], ["La", 0.0731, 0.3245, 0.9674], ["O", 0.5457, 0.8993, 0.1417], ["O", 0.8671, 0.253, 0.3008], ["Al", 0.8222, 0.8017, 0.8962], ["Al", 0.2643, 0.5063, 0.9938], ["Al", 0.6006, 0.4354, 0.8568], ["O", 0.4948, 0.3998, 0.742], ["O", 0.661, 0.2744, 0.5018], ["O", 0.8861, 0.8256, 0.5595], ["Al", 0.117, 0.1125, 0.4565], ["O", 0.9688, 0.1814, 0.0558], ["O", 0.4127, 0.6036, 0.64], ["O", 0.3002, 0.5613, 0.3936], ["Al", 0.9966, 0.3225, 0.3473], ["O", 0.3312, 0.9183, 0.2773], ["O", 0.8807, 0.9712, 0.3048], ["O", 0.8868, 0.6441, 0.9107], ["La", 0.4129, 0.727, 0.8321], ["O", 0.1808, 0.2275, 0.8267], ["Al", 0.6479, 0.3812, 0.3957], ["O", 0.9691, 0.6375, 0.13], ["O", 0.9861, 0.1207, 0.5347], ["Al", 0.8999, 0.7077, 0.6544], ["O", 0.3756, 0.2185, 0.307], ["O", 0.6075, 0.1664, 0.8787], ["O", 0.0156, 0.6177, 0.4241], ["La", 0.0791, 0.2858, 0.6536], ["Al", 0.2785, 0.9694, 0.976], ["Al", 0.4548, 0.6033, 0.4243], ["Al", 0.323, 0.8692, 0.4232], ["O", 0.1181, 0.8141, 0.1802], ["O", 0.2152, 0.0328, 0.1009], ["O", 0.7426, 0.009, 0.6185], ["La", 0.9767, 0.8221, 0.3828], ["O", 0.6137, 0.5843, 0.8413], ["Al", 0.8388, 0.9137, 0.6927], ["La", 0.6422, 0.5408, 0.63], ["O", 0.3867, 0.0624, 0.922], ["O", 0.688, 0.7859, 0.9723], ["O", 0.3524, 0.8413, 0.989], ["O", 0.1029, 0.7351, 0.9236], ["O", 0.2871, 0.3589, 0.0391], ["O", 0.5216, 0.4579, 0.4573], ["O", 0.5018, 0.8917, 0.7484], ["O", 0.6316, 0.988, 0.3818], ["La", 0.2088, 0.6532, 0.559], ["Al", 0.033, 0.5983, 0.8561], ["O", 0.7933, 0.959, 0.8486], ["O", 0.3226, 0.528, 0.8537], ["O", 0.125, 0.2478, 0.3895], ["O", 0.4556, 0.1705, 0.6751], ["La", 0.5825, 0.8741, 0.5434], ["O", 0.4164, 0.7533, 0.4273], ["Al", 0.3662, 0.4802, 0.7149], ["La", 0.5848, 0.9809, 0.9339], ["O", 0.2997, 0.5739, 0.1277], ["La", 0.2065, 0.2186, 0.2079], ["O", 0.8458, 0.5778, 0.6011], ["O", 0.9128, 0.2419, 0.8009], ["O", 0.9979, 0.4567, 0.7856], ["La", 0.5081, 0.0627, 0.2543], ["La", 0.4935, 0.4569, 0.152], ["O", 0.7802, 0.7413, 0.3085], ["O", 0.226, 0.1399, 0.5659], ["Al", 0.1878, 0.9441, 0.221], ["O", 0.9691, 0.3935, 0.4798], ["La", 0.775, 0.256, 0.1164], ["O", 0.7181, 0.5647, 0.0825], ["O", 0.789, 0.7689, 0.7431], ["O", 0.7246, 0.3922, 0.7752], ["O", 0.4925, 0.64, 0.0269], ["O", 0.5531, 0.3742, 0.9831], ["Al", 0.865, 0.5598, 0.0397], ["Al", 0.8686, 0.3837, 0.8284], ["La", 0.3984, 0.2498, 0.8759], ["Al", 0.6378, 0.6455, 0.984], ["O", 0.6788, 0.0874, 0.1297], ["Al", 0.9014, 0.5237, 0.4706], ["La", 0.1353, 0.5664, 0.2498], ["O", 0.2652, 0.3993, 0.6308], ["O", 0.1691, 0.9571, 0.8669], ["O", 0.756, 0.5037, 0.3955], ["La", 0.7513, 0.8886, 0.1768], ["Al", 0.6845, 0.6374, 0.3545], ["O", 0.0423, 0.6805, 0.7175], ["La", 0.6722, 0.1884, 0.7007], ["O", 0.9192, 0.8583, 0.0168], ["O", 0.1817, 0.8175, 0.4566]]}, "run_times": ["r²SCAN and HSE06 on the channel's crystal in our DFT code (4 atoms): 11 s on 16 vCPUs (Intel Xeon).", "melt, quench and vibrations of the glass with PET-MAD, 6 runs (105 atoms): 854 to 948 s each on 4 vCPUs (Intel Xeon).", "r²SCAN relaxation of the glass in our DFT code, 6 runs (105 atoms): 147 to 746 s each on 16 vCPUs (AMD EPYC, Intel Xeon).", "levels of the glass in our DFT code, once with HSE06 and twice with dielectric-dependent PBE0, 6 runs (105 atoms): 318 to 396 s each on 16 vCPUs (AMD EPYC, Intel Xeon).", "melt and quench of the insulator on the channel with PET-MAD, 10 runs (287 atoms): 740 to 1,982 s each on 16 vCPUs (AMD EPYC, Intel Xeon).", "r²SCAN relaxation of the stack in our DFT code, 10 runs (377 atoms): 359 to 1,280 s each on 16 vCPUs (AMD EPYC, Intel Xeon)."]}